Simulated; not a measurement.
{"material": "amorphous Si₅₈Ca₃₇Al₅ oxynitride with 44% N", "nominal_atomic_percent": {"Al": 2.16, "Ca": 15.98, "N": 25.0, "O": 31.82, "Si": 25.05}, "how_its_cells_were_made": "The learned potential PET-MAD-S 1.6 cooled 6 melts of about 102 atoms (starting temperature 3900 to 4500 K) at 86 to 98 K/ps, with its pressure corrected to DFT's, to 45% of their starting temperature, and then to 300 K in a few ps. VASP, in r²SCAN+rVV10 without spin, then relaxed each glass's atoms and volume at 0 K. Springs kept the hot anions from pairing. So fast a quench leaves more disorder than a real glass has, and the composition may really crystallise or unmix.", "cell": "Number 5 of 6. One cell's values scatter about the glass's.", "atoms_in_the_cell": {"Al": 2, "Ca": 16, "N": 26, "O": 32, "Si": 26}, "structure": {"method": "A learned potential's quench, last relaxed in r²SCAN+rVV10 by our DFT code.", "cubic_cell_side_angstrom": 11.024, "positions_angstrom": {"Al": [[8.58, 0.68, 0.99], [10.86, 1.3, 4.87]], "Ca": [[5.69, 8.22, 10.41], [4.93, 2.89, 8.56], [2.03, 7.91, 6.29], [1.93, 6.45, 1.72], [9.99, 9.53, 6.07], [1.83, 4.0, 6.82], [2.95, 10.92, 0.71], [9.76, 6.62, 3.99], [7.29, 1.2, 5.41], [5.35, 5.07, 2.16], [1.73, 0.58, 8.48], [2.44, 3.19, 0.79], [4.24, 9.45, 4.14], [9.0, 3.81, 8.96], [5.46, 6.59, 7.03], [10.13, 9.01, 0.43]], "N": [[8.13, 10.11, 1.91], [4.71, 5.31, 9.07], [10.11, 6.4, 8.61], [8.86, 2.56, 6.86], [1.15, 0.72, 3.79], [6.17, 10.26, 8.93], [7.36, 5.93, 8.64], [3.77, 10.8, 6.72], [1.83, 5.44, 9.14], [8.3, 7.78, 10.57], [9.93, 4.12, 2.55], [10.52, 1.7, 8.84], [7.21, 1.27, 10.94], [4.2, 8.43, 8.19], [5.91, 0.56, 3.01], [8.14, 6.85, 2.23], [7.39, 3.71, 1.67], [5.95, 8.72, 2.7], [3.13, 2.35, 5.06], [9.25, 5.24, 6.0], [3.35, 1.5, 2.33], [8.58, 8.75, 4.17], [10.86, 3.2, 4.97], [5.35, 2.2, 6.31], [8.56, 10.96, 7.36], [4.76, 4.91, 5.52]], "O": [[3.34, 7.4, 10.4], [5.15, 2.7, 1.04], [1.36, 1.46, 10.78], [0.66, 5.7, 3.53], [4.1, 7.54, 5.29], [6.25, 9.51, 6.62], [6.45, 6.02, 0.19], [2.98, 2.21, 7.67], [0.77, 4.72, 0.76], [9.43, 0.23, 4.46], [9.15, 5.29, 0.15], [2.5, 9.92, 9.83], [1.04, 9.29, 4.85], [10.03, 2.93, 0.03], [10.04, 0.27, 0.1], [0.45, 7.35, 10.87], [2.37, 9.55, 2.53], [8.95, 1.64, 2.37], [8.26, 8.4, 7.93], [1.42, 7.98, 8.54], [10.74, 7.45, 6.14], [4.58, 1.13, 9.96], [5.25, 3.12, 3.57], [10.97, 0.67, 6.54], [2.25, 5.79, 5.68], [5.59, 10.26, 0.54], [3.51, 5.12, 0.46], [8.18, 3.23, 4.37], [10.69, 9.75, 2.64], [3.59, 5.97, 3.21], [6.68, 3.68, 10.02], [1.61, 3.29, 3.0]], "Si": [[9.28, 3.59, 5.62], [8.48, 7.14, 9.02], [1.14, 10.07, 3.46], [6.34, 10.26, 2.09], [6.7, 2.82, 0.47], [8.08, 6.46, 0.62], [0.31, 4.13, 3.56], [6.25, 5.28, 9.71], [0.7, 6.68, 9.42], [5.92, 0.32, 10.28], [7.43, 9.86, 7.79], [3.63, 6.0, 4.83], [10.8, 1.57, 10.46], [9.67, 1.21, 7.49], [4.96, 1.86, 2.52], [4.71, 3.3, 5.13], [10.27, 4.33, 0.9], [9.19, 10.09, 3.32], [3.8, 1.44, 6.42], [4.88, 9.86, 7.59], [10.05, 6.28, 6.92], [2.86, 8.49, 9.23], [7.54, 8.23, 2.92], [2.34, 1.89, 3.59], [8.52, 3.15, 2.74], [3.3, 5.7, 9.97]]}}, "density": {"method": "The volume that VASP's r²SCAN+rVV10 gave after the learned potential's quench.", "known_error": "It was 4% from the measured density (root mean square) in 45 oxide glasses and dense films.", "g_per_cm3": 2.85}, "thermal_conductivity": {"method": "Calculated by the harmonic theory of Allen and Feldman, in r²SCAN+rVV10 without spin, by our plane-wave PAW DFT code. That relaxed the cell's atoms again at its volume, to 0.003 eV/Å, and found its force constants by perturbation theory, at 500 eV and Γ. They were interpolated to 4×4×4 wavevectors, with the long-ranged forces of the Born charges. A mode's diffusivity sums its couplings to the others by the heat flux, and we gave that sum's delta function a Gaussian's standard deviation of 1.4 meV, which is four spacings of the lower half of the modes. The modes have Bose–Einstein statistics, and the structure is frozen at every temperature. Anharmonicity, the long free paths of sound waves, any electrons' heat and a film's interfaces are left out.", "known_error": "It usually reads low, and it failed its check on films. For about 55 bulk oxide glasses at room temperature, it gave a median 0.8 of the measured value, and 0.65 to 1.1 for eight in ten. About a quarter of those were measured as diffusivities, which we multiplied by our own heat capacities. For 19 oxide and nitride films the median was 0.8 too, but that range was 0.5 to 1.6, and it predicted the changes between one laboratory's films no better than assuming none. In–Zn and In–Ga–Zn oxides read 0.45 to 0.75, and no oxide of Hf or Zr could be checked. Other temperatures are nearly unchecked, and the cold values can be much lower still, as Si₃N₄'s was at 100 K.", "at_300_k_w_per_m_k": 0.945, "along_x_y_and_z_at_300_k_w_per_m_k": [0.892, 0.989, 0.953], "by_temperature_w_per_m_k": {"100 K": 0.46, "150 K": 0.655, "200 K": 0.787, "250 K": 0.878, "300 K": 0.945, "400 K": 1.03, "500 K": 1.08, "600 K": 1.12}}, "dielectric_response": {"method": "Perturbation theory in r²SCAN+rVV10 by our DFT code, on a shifted 2×2×2 mesh, with the ions' part from the harmonic modes at Γ. One soft mode can dominate that part in a cell.", "known_error": "These weren't themselves checked against measurements. In 356 oxide cells both constants were a median 2% above those of a method in VASP, whose static constant erred by about 25% against measured oxides. That one was 1.6 to 1.8 times too high for five of nine films with much La or Zr, and only 0.4 to 0.6 of the four highest measured constants, those of Nb₂O₅, SrTa₂O₆, LaLuO₃ and a bismuth borate.", "electronic_dielectric_constant": 3.27, "static_dielectric_constant": 9.83, "mean_born_charges_e": {"Al": 2.67, "Ca": 2.4, "N": -2.26, "O": -1.97, "Si": 2.99}}, "run_times": ["r²SCAN+rVV10 relaxation, perturbation theory with a field and Allen–Feldman sums in our DFT code (102 atoms): 563 s on 16 vCPUs (AMD EPYC)."]}